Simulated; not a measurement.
{"formula": "FrRhH4", "space_group": "C2/c", "property": "band gap", "method": {"name": "HSE06, without phonons or spin–orbit coupling, but for the values that name the coupling", "program": "dft", "known_error": "In our tests on 13 compounds of Ru, Rh or Os without moments, to which it gave under 2.3 eV, HSE06's gap was always wider than the measured one, by 0.35 eV on average."}, "notes": ["HSE06's band edges were sought on its k-mesh, at points where the ground state's bands lie at or near their edges, and where its own levels pointed to a narrower gap. So a place that symmetry doesn't fix is usually taken from those bands, and is only rough.", "The change that spin–orbit coupling makes to the gap is from HSE06 made self-consistent with it.", "Coordinates of k are in the reciprocal axes of the conventional cell.", "The remaining notes are on the crystal's structure and ground state.", "Nearly all the compounds of Fr from which the hull is built are copies of like elements' compounds, so a missing competing phase is likelier than usual."], "structure": {"cell": {"a": 6.499, "b": 13.127, "c": 4.913, "beta": 94.03}, "sites": [["Fr", "4e", 0, 0.1462, 0.25], ["Rh", "4e", 0, 0.4542, 0.25], ["H", "8f", 0.1102, 0.3658, 0.4144], ["H", "8f", 0.1516, 0.4526, 0.9829]], "relaxed_in": "r²SCAN", "starting_structure": "a guess, made by putting other elements into another crystal's structure, with its cell estimated from like compounds, by learned potentials and a fit to DFT's volumes"}, "values": {"band_gap_eV": 2.22, "gap_type": "direct", "valence_top_at": "near k = (0.64, 0, −0.37)", "conduction_bottom_at": "near k = (0.64, 0, −0.37)", "least_direct_gap_eV": 2.22, "band_gap_with_spin_orbit_eV": 2.22, "least_direct_gap_with_spin_orbit_eV": 2.22}, "ground_state": {"method": "r²SCAN", "program": "dft", "energy_above_hull_meV_per_atom": 47, "band_gap_eV": 1.21, "band_gap_with_spin_orbit_eV": 1.21, "magnetic_order": "none"}, "run_times": {"this_property": ["HSE06 single point with band energies, 2 runs (12 atoms): 8 s (24 k-points, bands at 2 k-points) and 26 s (90 k-points, bands at 5 k-points) on 16 vCPUs (Intel Xeon).", "HSE06+SOC single point with band energies (12 atoms, 24 k-points, bands at 2 k-points): 6.9 min on 32 vCPUs (Intel Xeon).", "Together these used 3.8 vCPU-hours."]}}